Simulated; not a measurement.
{"subject": "Diffusion of one Ir adatom on Ni(111) under 1.5% of biaxial tension", "series": ["Adatoms on Ni(111) under 1.5% of biaxial tension, in which the adatom changes", "Ir adatoms on Ni(111), under strain, in which the biaxial strain changes"], "substrate": "The cell has Ni₆₄ and one adatom, in 10.20 × 10.20 Å at 60°, and is 22.0 Å high. It was cut from the fcc crystal (a = 3.554 Å in RPBE), with close-packed rows along x, and its lowest 32 atoms are held. In RPBE the slab's moments of over 0.3 μB are all parallel. The clean slab was relaxed in each semilocal method, also from one random shake, which found nothing lower by over 0.02 eV. No other reconstruction was tried, whatever the real face does.", "method": {"RPBE": "Plane-wave PAW in the DFT code, with a cutoff of 420 eV (the middle of a smooth one), 3 × 3 k-points centred on Γ, Gaussian smearing of 0.15 eV extrapolated to zero, and a dipole correction. Spin is collinear, with a free moment. Each site and saddle is converged to 0.03 eV/Å on DFT's own forces, and each saddle's DFT curvature along its path is negative or nearly zero, unless a doubt says otherwise. Forces had an SCF tolerance of 1e-6 eV an atom, which is looser than the default. Each energy had the default, and the program's search for lower electronic states. In a magnetic slab that search keeps the order of the slab's moments.", "r²SCAN+rVV10": "Converged in the same way at its own lattice constant (-2.5%), with a cutoff of 570 eV. Its points began at RPBE's, and it had no search of its own for other sites or paths.", "search": "The learned potential PET-OMat-S v1.0.0, corrected to this case's 11 RPBE points, proposed the structures. From 6 unlike places it found 2 sites and traced 1 path between sites, and 4 exchanges with one surface atom, of which DFT followed the lowest if it came within about 0.6 eV of the hops. Every energy here is DFT's, but which sites a saddle joins, and the stability of each point in other directions, rest on that corrected potential. An exchange that DFT didn't follow can still end far below the adatom's lowest site.", "left_out": "The energies have no zero-point or thermal part, and no spin–orbit coupling. The cell is neutral, and the surface has no defects but those named."}, "known_errors": ["No measurement on a strained, capped, alloyed or partly covered metal was compared. Against 87 measured barriers on flat faces, mostly of metals, r²SCAN+rVV10's median error is 26% (0.08 eV), more often too high than too low, which misses our mark of 20%. Between cases that share an adatom or a substrate and differ by over 0.1 eV, it has the right order in 169 of 186 pairs, with a mean error of 47% of the mean difference. The measurements have errors too, and those of different laboratories sometimes differ severalfold. On the 67 that all three have, the median errors are 25% in r²SCAN+rVV10, 26% in PBEsol and 19% in RPBE.", "Against 26 measured adsorption energies of metal atoms, nearly all on metals, r²SCAN+rVV10's median error is 26% (0.53 eV; always guessing the measured median gives 15%), and it binds too strongly in 21. That misses our mark of 10%.", "A harder search from other starts, begun on another potential, was made for 24 random cases of this sort. It changed none of 31 barriers by over 0.03 eV, and 2 more had a value in only one of the searches. Rearranged structures are only met by chance, and it met one over 0.1 eV below the usual search's lowest in 1 of those cases. In one its lowest site was 1.6 eV (20%) higher.", "In 15 random cases on flat metals, two more layers with a finer k-mesh and more vacuum changed barriers by a mean of 0.01 eV (2% of their mean size) and at most 0.03 eV, and adsorption energies by a mean of 0.04 eV (1% or less of their mean size) and at most 0.14 eV. In 1 case the larger cell gave no barrier. In one more the two cells' lowest sites were unlike structures, 2.8 eV apart.", "In 11 random cases on flat metals, a wider cell changed barriers by a mean of 0.01 eV (3% of their mean size) and at most 0.07 eV, and adsorption energies by a mean of 0.04 eV (1% of their mean size) and at most 0.11 eV. In one more the two cells' lowest sites were unlike structures, 1.1 eV apart."], "meanings": "An adsorption energy is from the clean slab and the free atom, and is negative where the atom binds. A barrier for hopping is the highest saddle on the lowest route that was found from the adatom's lowest site to a copy of it, less that site's energy. A structure counts as rearranged, and not as a site, if an atom of the slab has left its place, or if the adatom lies over 2 Å below where it would touch the slab from above (by covalent radii).", "energies_eV": {"barrier for hopping, in the easiest direction": {"RPBE": 0.074, "r²SCAN+rVV10": 0.079}, "adsorption energy": {"RPBE": -4.577, "r²SCAN+rVV10": -5.295}}, "rates_per_second": {"about": "At 25, 100, 250 and 400 °C, for crossing one copy of that saddle from the site that its barrier counts from, by transition-state theory with no tunnelling or recrossing. Every method takes RPBE's prefactors, which treat the adatom alone, on a held slab, as a quantum harmonic oscillator. The prefactors haven't been checked against measurements, and an error of 0.1 eV in a barrier changes a rate 49-fold at 25 °C and 5.6-fold at 400 °C.", "hopping, in the easiest direction": {"prefactor": "2.0e12, 2.0e12, 2.0e12, 2.0e12 (from vibrations of 2.4, 2.4 and 4.4 THz at the site, and 3.0 and 4.4 THz across the saddle)", "RPBE": "1.1e11, 2.0e11, 3.8e11, 5.5e11", "r²SCAN+rVV10": "9.1e10, 1.7e11, 3.4e11, 5.0e11"}}, "routes_in_RPBE": {"barrier for hopping, in the easiest direction": "Routes of this height span the whole plane. On the corrected potential one of them has 2 moves, of 1.5 and 1.5 Å, and advances by (-1.3, 2.2) Å."}, "sites_and_saddles_in_RPBE": {"lowest site": {"place": "an hcp hollow (above an atom of the second layer)", "nearest_neighbours_A": "3 Ni at 2.34", "height_over_the_clean_slab's_outermost_atom_A": 1.76, "most_displaced_atom_of_the_slab": "Ni, by 0.13 Å", "adatom's_Bader_charge_e": -0.33, "adatom's_Hirshfeld_moment_muB_along_the_top_layer's": 1.59, "change_in_the_work_function_eV": -0.24, "atoms_around_the_adatom_A": "Ir 0.00 0.00 0.00; Ni -1.38 0.79 -1.72; Ni 1.38 0.79 -1.72; Ni 0.00 -1.59 -1.72; Ni 0.00 2.96 -1.74; Ni -2.56 -1.48 -1.74; Ni 2.56 -1.48 -1.74; Ni 0.00 0.00 -3.76"}, "saddle of the hop": {"energy_over_the_lowest_site_eV": 0.074, "place": "0.2 Å from a bridge", "nearest_neighbours_A": "2 Ni at 2.31, 1 Ni at 2.51", "height_over_the_clean_slab's_outermost_atom_A": 1.75, "most_displaced_atom_of_the_slab": "Ni, by 0.19 Å", "adatom's_Bader_charge_e": -0.34, "adatom's_Hirshfeld_moment_muB_along_the_top_layer's": 1.52, "change_in_the_work_function_eV": -0.24, "adatom's_rough_share_of_the_motion_along_the_path": 0.81, "atoms_around_the_adatom_A": "Ir 0.00 0.00 0.00; Ni 1.47 -0.21 -1.77; Ni -1.47 -0.21 -1.77; Ni 0.00 1.93 -1.60; Ni 0.00 -2.30 -1.62; Ni -2.59 2.03 -1.74; Ni 2.59 2.03 -1.74; Ni 0.00 -0.93 -3.75; Ni 2.59 -2.43 -1.76; Ni -2.59 -2.43 -1.76; Ni 1.28 1.26 -3.75; Ni -1.28 1.26 -3.75"}, "other site 1": {"energy_over_the_lowest_site_eV": 0.02, "place": "an fcc hollow (above no atom of the second layer)", "nearest_neighbours_A": "3 Ni at 2.34", "height_over_the_clean_slab's_outermost_atom_A": 1.79, "most_displaced_atom_of_the_slab": "Ni, by 0.13 Å", "adatom's_Bader_charge_e": -0.32, "adatom's_Hirshfeld_moment_muB_along_the_top_layer's": 1.55, "change_in_the_work_function_eV": -0.24, "atoms_around_the_adatom_A": "Ir 0.00 0.00 0.00; Ni -1.37 -0.79 -1.73; Ni 1.37 -0.79 -1.73; Ni 0.00 1.58 -1.73; Ni 0.00 -2.96 -1.77; Ni -2.57 1.48 -1.77; Ni 2.57 1.48 -1.77; Ni 0.00 -1.46 -3.79; Ni -1.27 0.73 -3.79; Ni 1.27 0.73 -3.79"}}, "clean_surface": {"work_function_eV": {"RPBE": 4.81, "r²SCAN+rVV10": 4.9}, "top_layer's_d_band_centre_from_the_Fermi_level_eV": {"RPBE": {"Ni": -1.37}}, "largest_Hirshfeld_moment_of_an_atom_muB": {"RPBE": 0.71, "r²SCAN+rVV10": 0.85}}, "free_atom": {"moment_muB": {"RPBE": 3.0, "r²SCAN+rVV10": 3.0}}, "run_times": ["r²SCAN+rVV10 relaxation of a bulk metal in the DFT code (1 atoms): 9 s on 8 vCPUs (AMD EPYC).", "r²SCAN+rVV10 relaxation of a clean slab (64 atoms): 590 s on 16 vCPUs (AMD EPYC).", "RPBE relaxation of a bulk metal in the DFT code (1 atoms): 8 s on 8 vCPUs (AMD EPYC).", "RPBE relaxation of a clean slab, 2 runs (64 atoms): 48 to 397 s each on 16 vCPUs (AMD EPYC, Intel Xeon).", "search for sites and paths on the learned potential PET-OMat-S v1.0.0 (65 atoms): 82 s on 8 vCPUs (Intel Xeon).", "RPBE single points that steer the search in the DFT code, 2 runs (65 atoms): 14 s each on one H100.", "search for sites and paths on the learned potential PET-OMat-S v1.0.0, corrected to the DFT points so far, 2 runs (65 atoms): 91 to 102 s each on 8 vCPUs (AMD EPYC, Intel Xeon).", "RPBE points that settle a minimum, and its search for lower states, in the DFT code, 2 runs (65 atoms): 35 to 36 s each on one H100.", "RPBE points that settle a saddle, and its search for lower states, in the DFT code (65 atoms): 58 s on one H100.", "RPBE single point of a clean slab, with the search for lower states, in the DFT code (64 atoms): 233 s on 16 vCPUs (Intel Xeon).", "RPBE states of a free atom in the DFT code (1 atoms): 49 s on 8 vCPUs (AMD EPYC).", "RPBE single points for the adatom's vibrations in the DFT code, 2 runs (65 atoms): 24 to 25 s each on one H100.", "r²SCAN+rVV10 single point of a clean slab, with the search for lower states, in the DFT code (64 atoms): 40 s on one H100.", "r²SCAN+rVV10 states of a free atom in the DFT code (1 atoms): 242 s on 8 vCPUs (AMD EPYC).", "r²SCAN+rVV10 points that settle a minimum, and its search for lower states, in the DFT code, 2 runs (65 atoms): 39 to 45 s each on one H100.", "r²SCAN+rVV10 points that settle a saddle, and its search for lower states, in the DFT code (65 atoms): 60 s on one H100."]}